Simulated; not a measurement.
{"material": "amorphous Hf₀.₈Er₀.₂O₁.₉ on GaN", "family": "amorphous insulators on GaN and silicon carbide", "design": {"channel": "GaN", "host": "Hf", "guest": "Er", "share": 0.2, "nitrogen": 0}, "what": "one periodic stack of amorphous Hf₀.₈Er₀.₂O₁.₉ and GaN(0001), with two interfaces", "formula": "Er8Ga120Hf32H18N120O85", "method": "Quenched from the melt with the learned potential PET-MAD, and partly relaxed in r²SCAN (our DFT code) with the channel's inner planes held. The barriers use this stack's line-up, HSE06 edges for the channel, and dielectric-dependent PBE0 edges for the vibrating glass. The channel is two mirrored halves, whose backs are capped with hydrogen and face each other across a gap.", "check_against_measurements": {"summary": "Barriers for holes were compared with 18 photoemission values from three groups, mostly of simple oxides on GaN. A change of insulator within one group's values was 0.63 eV off, against 1.03 eV for predicting no change, but among the metal oxides alone it was hardly better than predicting no change. Barriers for electrons failed the same check (1.6 eV off, no better than no change), and oxynitrides, the interface's own dipole and the other properties are unchecked.", "properties": {"barrier for holes": {"bar": "missed, with an error in a change of 0.63 eV, where 0.5 was allowed and predicting no change gives 1.03", "least_change_taken_as_resolved": "0.65 eV"}}, "failed": {"barrier for electrons": "an error in a change of 1.63 eV, against a bar of 0.50 and 1.60 for predicting no change"}}, "known_limit": "Against 12 measured cases on GaN and SiC, ten of this method's conduction edges were within about 0.8 eV, as often high as low. MgO's was about 3 eV too low, and that of an oxide of Al and Ti 1.5 eV too high. So a change in the barrier for electrons between insulators was no better than predicting none. Where our DFT code holds a lanthanide's 4f shell in the core, it uses pslibrary's PAW files with an added f projector. That projector was set by agreement with VASP, so a repeat in VASP isn't wholly independent.", "caveats": ["The learned potential treated Er as Y. DFT has Er with its 4f shell in the core, so the edges leave out any 4f levels.", "By our own rule, a cell is partly crystallised if its cations' strongest Bragg peak is over half a perfect crystal's. Glassy ones have 0.15 to 0.4 of it, and some lie between.", "The hybrid's gaps of these glasses can miss those of real films by about 2 eV either way. Silica's is 9.9 eV against a measured 8.9 (Afanas'ev and Stesmans, 2000), and MgO's barriers on GaN are 2.3 eV for holes and 0.1 for electrons, against a measured 1.2 and 2.8 (Supardan and colleagues, 2019)."], "against_photoemission": "This very pair wasn't compared. In the check's HfO₂ on GaN, the barrier for holes is 0.31 eV above the median of 2 series of measurements (whose values span 1.3 eV). This design may miss by another amount.", "quench_ps": 13.8, "partly_crystallised": false, "strongest_bragg_peak_of_the_cations": 0.305, "barriers_ev": {"electrons": 2.168, "holes": 0.911}, "r2scan_gap_at_one_k_point_ev": 2.2, "largest_force_left_ev_angstrom": 0.092, "structure_from_learned_potential": {"lattice_angstrom": [[9.567, 5.524, 0.0], [-9.567, 5.524, 0.0], [0.0, 0.0, 47.161]], "sites_fractional": [["Ga", 0.9992, 0.4966, 0.5937], ["Ga", 0.1642, 0.828, 0.5924], ["Ga", 0.9958, 0.9955, 0.5916], ["Ga", 0.156, 0.3274, 0.5963], ["Ga", 0.3289, 0.6639, 0.5966], ["Ga", 0.3293, 0.1616, 0.5947], ["Ga", 0.4944, 0.4965, 0.5941], ["Ga", 0.6586, 0.8297, 0.5955], ["Ga", 0.4949, 0.9935, 0.5961], ["Ga", 0.6636, 0.3298, 0.5945], ["Ga", 0.831, 0.6659, 0.5941], ["Ga", 0.8294, 0.1667, 0.5972], ["N", 0.1664, 0.6627, 0.5804], ["N", 0.332, 0.9968, 0.5808], ["N", 0.1644, 0.1664, 0.5815], ["N", 0.3267, 0.4957, 0.5827], ["N", 0.4935, 0.8283, 0.5816], ["N", 0.4956, 0.3304, 0.5815], ["N", 0.6612, 0.6642, 0.5814], ["N", 0.8266, 0.998, 0.5821], ["N", 0.6612, 0.1617, 0.5822], ["N", 0.8309, 0.4975, 0.5816], ["N", 0.9968, 0.8278, 0.5796], ["N", 0.9945, 0.328, 0.5807], ["Ga", 0.1673, 0.666, 0.5395], ["Ga", 0.334, 0.9999, 0.5397], ["Ga", 0.1672, 0.1677, 0.5399], ["Ga", 0.332, 0.4997, 0.5405], ["Ga", 0.4988, 0.8326, 0.5402], ["Ga", 0.4995, 0.3329, 0.5399], ["Ga", 0.666, 0.6667, 0.5399], ["Ga", 0.8316, 0.0002, 0.5403], ["Ga", 0.6662, 0.1656, 0.5405], ["Ga", 0.8332, 0.4997, 0.5399], ["Ga", 0.9996, 0.8321, 0.5389], ["Ga", 0.9993, 0.3321, 0.5399], ["N", 0.0, 0.5, 0.5263], ["N", 0.1667, 0.8333, 0.5263], ["N", 0.0, 0.0, 0.5263], ["N", 0.1667, 0.3333, 0.5263], ["N", 0.3333, 0.6667, 0.5263], ["N", 0.3333, 0.1667, 0.5263], ["N", 0.5, 0.5, 0.5263], ["N", 0.6667, 0.8333, 0.5263], ["N", 0.5, 0.0, 0.5263], ["N", 0.6667, 0.3333, 0.5263], ["N", 0.8333, 0.6667, 0.5263], ["N", 0.8333, 0.1667, 0.5263], ["Ga", 0.0, 0.5, 0.4848], ["Ga", 0.1667, 0.8333, 0.4848], ["Ga", 0.0, 0.0, 0.4848], ["Ga", 0.1667, 0.3333, 0.4848], ["Ga", 0.3333, 0.6667, 0.4848], ["Ga", 0.3333, 0.1667, 0.4848], ["Ga", 0.5, 0.5, 0.4848], ["Ga", 0.6667, 0.8333, 0.4848], ["Ga", 0.5, 0.0, 0.4848], ["Ga", 0.6667, 0.3333, 0.4848], ["Ga", 0.8333, 0.6667, 0.4848], ["Ga", 0.8333, 0.1667, 0.4848], ["N", 0.1667, 0.6667, 0.4712], ["N", 0.3333, 1.0, 0.4712], ["N", 0.1667, 0.1667, 0.4712], ["N", 0.3333, 0.5, 0.4712], ["N", 0.5, 0.8333, 0.4712], ["N", 0.5, 0.3333, 0.4712], ["N", 0.6667, 0.6667, 0.4712], ["N", 0.8333, 1.0, 0.4712], ["N", 0.6667, 0.1667, 0.4712], ["N", 0.8333, 0.5, 0.4712], ["N", 0.0, 0.8333, 0.4712], ["N", 1.0, 0.3333, 0.4712], ["Ga", 0.1667, 0.6667, 0.4297], ["Ga", 0.3333, 1.0, 0.4297], ["Ga", 0.1667, 0.1667, 0.4297], ["Ga", 0.3333, 0.5, 0.4297], ["Ga", 0.5, 0.8333, 0.4297], ["Ga", 0.5, 0.3333, 0.4297], ["Ga", 0.6667, 0.6667, 0.4297], ["Ga", 0.8333, 1.0, 0.4297], ["Ga", 0.6667, 0.1667, 0.4297], ["Ga", 0.8333, 0.5, 0.4297], ["Ga", 0.0, 0.8333, 0.4297], ["Ga", 1.0, 0.3333, 0.4297], ["N", 0.0, 0.5, 0.4161], ["N", 0.1667, 0.8333, 0.4161], ["N", 0.0, 0.0, 0.4161], ["N", 0.1667, 0.3333, 0.4161], ["N", 0.3333, 0.6667, 0.4161], ["N", 0.3333, 0.1667, 0.4161], ["N", 0.5, 0.5, 0.4161], ["N", 0.6667, 0.8333, 0.4161], ["N", 0.5, 0.0, 0.4161], ["N", 0.6667, 0.3333, 0.4161], ["N", 0.8333, 0.6667, 0.4161], ["N", 0.8333, 0.1667, 0.4161], ["Ga", 0.0, 0.5, 0.3747], ["Ga", 0.1667, 0.8333, 0.3747], ["Ga", 0.0, 0.0, 0.3747], ["Ga", 0.1667, 0.3333, 0.3747], ["Ga", 0.3333, 0.6667, 0.3747], ["Ga", 0.3333, 0.1667, 0.3747], ["Ga", 0.5, 0.5, 0.3747], ["Ga", 0.6667, 0.8333, 0.3747], ["Ga", 0.5, 0.0, 0.3747], ["Ga", 0.6667, 0.3333, 0.3747], ["Ga", 0.8333, 0.6667, 0.3747], ["Ga", 0.8333, 0.1667, 0.3747], ["N", 0.1667, 0.6667, 0.3611], ["N", 0.3333, 1.0, 0.3611], ["N", 0.1667, 0.1667, 0.3611], ["N", 0.3333, 0.5, 0.3611], ["N", 0.5, 0.8333, 0.3611], ["N", 0.5, 0.3333, 0.3611], ["N", 0.6667, 0.6667, 0.3611], ["N", 0.8333, 1.0, 0.3611], ["N", 0.6667, 0.1667, 0.3611], ["N", 0.8333, 0.5, 0.3611], ["N", 0.0, 0.8333, 0.3611], ["N", 1.0, 0.3333, 0.3611], ["H", 0.3333, 1.0, 0.3395], ["H", 0.1667, 0.1667, 0.3395], ["H", 0.3333, 0.5, 0.3395], ["H", 0.5, 0.8333, 0.3395], ["H", 0.6667, 0.6667, 0.3395], ["H", 0.6667, 0.1667, 0.3395], ["H", 0.8333, 0.5, 0.3395], ["H", 0.0, 0.8333, 0.3395], ["H", 1.0, 0.3333, 0.3395], ["Ga", 0.9993, 0.4973, 0.0022], ["Ga", 0.1646, 0.8317, 0.9995], ["Ga", 0.002, 0.0033, 0.9987], ["Ga", 0.1639, 0.331, 0.0005], ["Ga", 0.3319, 0.6654, 0.0075], ["Ga", 0.3307, 0.161, 0.9997], ["Ga", 0.499, 0.499, 0.9997], ["Ga", 0.6685, 0.8344, 0.9994], ["Ga", 0.497, 0.003, 0.0019], ["Ga", 0.6612, 0.3359, 0.9959], ["Ga", 0.8372, 0.6661, 0.9989], ["Ga", 0.8307, 0.1678, 0.0028], ["N", 0.1653, 0.6663, 0.0147], ["N", 0.3289, 0.9948, 0.0145], ["N", 0.1669, 0.1669, 0.0139], ["N", 0.3308, 0.4981, 0.0141], ["N", 0.5011, 0.8338, 0.0133], ["N", 0.4958, 0.3304, 0.0131], ["N", 0.6696, 0.6685, 0.0125], ["N", 0.833, 0.0005, 0.0136], ["N", 0.6639, 0.1711, 0.0135], ["N", 0.8307, 0.4974, 0.0129], ["N", 0.0007, 0.8351, 0.0131], ["N", 0.999, 0.3317, 0.0149], ["Ga", 0.1651, 0.6672, 0.0563], ["Ga", 0.3321, 0.9995, 0.0554], ["Ga", 0.1667, 0.166, 0.0549], ["Ga", 0.3332, 0.4977, 0.0559], ["Ga", 0.5023, 0.8351, 0.0559], ["Ga", 0.4998, 0.3323, 0.0544], ["Ga", 0.6677, 0.667, 0.0544], ["Ga", 0.8342, 1.0, 0.055], ["Ga", 0.6665, 0.1689, 0.055], ["Ga", 0.8315, 0.499, 0.0545], ["Ga", 1.0, 0.8338, 0.0545], ["Ga", 0.0004, 0.3331, 0.0558], ["N", 0.0, 0.5, 0.0686], ["N", 0.1667, 0.8333, 0.0686], ["N", 0.0, 0.0, 0.0686], ["N", 0.1667, 0.3333, 0.0686], ["N", 0.3333, 0.6667, 0.0686], ["N", 0.3333, 0.1667, 0.0686], ["N", 0.5, 0.5, 0.0686], ["N", 0.6667, 0.8333, 0.0686], ["N", 0.5, 0.0, 0.0686], ["N", 0.6667, 0.3333, 0.0686], ["N", 0.8333, 0.6667, 0.0686], ["N", 0.8333, 0.1667, 0.0686], ["Ga", 0.0, 0.5, 0.1101], ["Ga", 0.1667, 0.8333, 0.1101], ["Ga", 0.0, 0.0, 0.1101], ["Ga", 0.1667, 0.3333, 0.1101], ["Ga", 0.3333, 0.6667, 0.1101], ["Ga", 0.3333, 0.1667, 0.1101], ["Ga", 0.5, 0.5, 0.1101], ["Ga", 0.6667, 0.8333, 0.1101], ["Ga", 0.5, 0.0, 0.1101], ["Ga", 0.6667, 0.3333, 0.1101], ["Ga", 0.8333, 0.6667, 0.1101], ["Ga", 0.8333, 0.1667, 0.1101], ["N", 0.1667, 0.6667, 0.1237], ["N", 0.3333, 1.0, 0.1237], ["N", 0.1667, 0.1667, 0.1237], ["N", 0.3333, 0.5, 0.1237], ["N", 0.5, 0.8333, 0.1237], ["N", 0.5, 0.3333, 0.1237], ["N", 0.6667, 0.6667, 0.1237], ["N", 0.8333, 1.0, 0.1237], ["N", 0.6667, 0.1667, 0.1237], ["N", 0.8333, 0.5, 0.1237], ["N", 0.0, 0.8333, 0.1237], ["N", 1.0, 0.3333, 0.1237], ["Ga", 0.1667, 0.6667, 0.1652], ["Ga", 0.3333, 1.0, 0.1652], ["Ga", 0.1667, 0.1667, 0.1652], ["Ga", 0.3333, 0.5, 0.1652], ["Ga", 0.5, 0.8333, 0.1652], ["Ga", 0.5, 0.3333, 0.1652], ["Ga", 0.6667, 0.6667, 0.1652], ["Ga", 0.8333, 1.0, 0.1652], ["Ga", 0.6667, 0.1667, 0.1652], ["Ga", 0.8333, 0.5, 0.1652], ["Ga", 0.0, 0.8333, 0.1652], ["Ga", 1.0, 0.3333, 0.1652], ["N", 0.0, 0.5, 0.1788], ["N", 0.1667, 0.8333, 0.1788], ["N", 0.0, 0.0, 0.1788], ["N", 0.1667, 0.3333, 0.1788], ["N", 0.3333, 0.6667, 0.1788], ["N", 0.3333, 0.1667, 0.1788], ["N", 0.5, 0.5, 0.1788], ["N", 0.6667, 0.8333, 0.1788], ["N", 0.5, 0.0, 0.1788], ["N", 0.6667, 0.3333, 0.1788], ["N", 0.8333, 0.6667, 0.1788], ["N", 0.8333, 0.1667, 0.1788], ["Ga", 0.0, 0.5, 0.2203], ["Ga", 0.1667, 0.8333, 0.2203], ["Ga", 0.0, 0.0, 0.2203], ["Ga", 0.1667, 0.3333, 0.2203], ["Ga", 0.3333, 0.6667, 0.2203], ["Ga", 0.3333, 0.1667, 0.2203], ["Ga", 0.5, 0.5, 0.2203], ["Ga", 0.6667, 0.8333, 0.2203], ["Ga", 0.5, 0.0, 0.2203], ["Ga", 0.6667, 0.3333, 0.2203], ["Ga", 0.8333, 0.6667, 0.2203], ["Ga", 0.8333, 0.1667, 0.2203], ["N", 0.1667, 0.6667, 0.2339], ["N", 0.3333, 1.0, 0.2339], ["N", 0.1667, 0.1667, 0.2339], ["N", 0.3333, 0.5, 0.2339], ["N", 0.5, 0.8333, 0.2339], ["N", 0.5, 0.3333, 0.2339], ["N", 0.6667, 0.6667, 0.2339], ["N", 0.8333, 1.0, 0.2339], ["N", 0.6667, 0.1667, 0.2339], ["N", 0.8333, 0.5, 0.2339], ["N", 0.0, 0.8333, 0.2339], ["N", 1.0, 0.3333, 0.2339], ["H", 0.3333, 1.0, 0.2555], ["H", 0.1667, 0.1667, 0.2555], ["H", 0.3333, 0.5, 0.2555], ["H", 0.5, 0.8333, 0.2555], ["H", 0.6667, 0.6667, 0.2555], ["H", 0.6667, 0.1667, 0.2555], ["H", 0.8333, 0.5, 0.2555], ["H", 0.0, 0.8333, 0.2555], ["H", 1.0, 0.3333, 0.2555], ["O", 0.546, 0.3263, 0.7742], ["O", 0.298, 0.114, 0.962], ["O", 0.033, 0.027, 0.682], ["O", 0.4933, 0.9777, 0.6357], ["Hf", 0.0329, 0.5365, 0.8743], ["O", 0.5071, 0.5216, 0.7325], ["Hf", 0.1693, 0.1322, 0.7128], ["Hf", 0.1483, 0.9718, 0.654], ["O", 0.4847, 0.4869, 0.6354], ["O", 0.6621, 0.6416, 0.9164], ["O", 0.3641, 0.3075, 0.9193], ["O", 0.03, 0.5049, 0.6318], ["O", 0.1699, 0.0061, 0.9112], ["O", 0.9411, 0.4491, 0.9134], ["Hf", 0.2675, 0.894, 0.7155], ["O", 0.2828, 0.3362, 0.6905], ["Hf", 0.3117, 0.4731, 0.6585], ["Hf", 0.6355, 0.721, 0.7178], ["O", 0.3711, 0.8964, 0.751], ["O", 0.6914, 0.251, 0.814], ["O", 0.8401, 0.2002, 0.6353], ["O", 0.2661, 0.2997, 0.7435], ["O", 0.0258, 0.3606, 0.8653], ["Hf", 0.9514, 0.656, 0.8179], ["Hf", 0.1867, 0.1714, 0.9361], ["O", 0.4356, 0.2864, 0.834], ["O", 0.1616, 0.489, 0.6832], ["Hf", 0.045, 0.9173, 0.8767], ["Er", 0.4975, 0.1512, 0.6618], ["Hf", 0.9486, 0.1572, 0.8767], ["O", 0.369, 0.6509, 0.7479], ["O", 0.1661, 0.7951, 0.9609], ["O", 0.6839, 0.8894, 0.6892], ["Hf", 0.6545, 0.4994, 0.6541], ["O", 0.6596, 0.5201, 0.8263], ["O", 0.8726, 0.6778, 0.9602], ["Hf", 0.291, 0.4787, 0.7234], ["O", 0.9283, 0.7269, 0.9027], ["O", 0.6404, 0.8266, 0.6349], ["Er", 0.7909, 0.3533, 0.7717], ["Hf", 0.5914, 0.0069, 0.8747], ["O", 0.8185, 0.1824, 0.9629], ["O", 0.0078, 0.0971, 0.741], ["O", 0.1468, 0.3362, 0.6359], ["O", 0.1126, 0.7964, 0.7942], ["O", 0.8952, 0.7729, 0.8477], ["O", 0.2899, 0.0549, 0.6865], ["O", 0.9614, 0.5196, 0.7918], ["Er", 0.9844, 0.8962, 0.7654], ["O", 0.4987, 0.9297, 0.9122], ["O", 0.4972, 0.0092, 0.9629], ["O", 0.8591, 0.212, 0.6969], ["O", 0.9971, 0.9698, 0.6297], ["Hf", 0.6336, 0.3363, 0.8489], ["O", 0.6825, 0.87, 0.9597], ["Er", 0.8242, 0.859, 0.6591], ["O", 0.7771, 0.1164, 0.9066], ["Hf", 0.9592, 0.3393, 0.6637], ["Hf", 0.1242, 0.6596, 0.6613], ["O", 0.448, 0.6366, 0.6883], ["O", 0.7235, 0.6538, 0.6849], ["O", 0.1513, 0.9667, 0.7346], ["Hf", 0.7377, 0.6319, 0.8785], ["O", 0.6643, 0.1456, 0.7513], ["O", 0.2669, 0.3234, 0.8014], ["O", 0.4904, 0.5121, 0.9623], ["Hf", 0.2895, 0.8637, 0.8236], ["O", 0.6382, 0.7162, 0.8592], ["O", 0.3204, 0.1286, 0.6335], ["O", 0.0616, 0.7915, 0.68], ["O", 0.6473, 0.3353, 0.6337], ["O", 0.6427, 0.3595, 0.9579], ["O", 0.57, 0.3546, 0.6861], ["O", 0.8546, 0.5035, 0.8552], ["O", 0.1059, 0.7058, 0.7298], ["O", 0.0605, 0.2346, 0.9128], ["O", 0.6224, 0.4287, 0.8862], ["O", 0.5397, 0.0165, 0.6924], ["O", 0.5283, 0.6278, 0.7955], ["Hf", 0.0938, 0.2445, 0.7713], ["O", 0.5744, 0.1686, 0.8722], ["Hf", 0.4778, 0.4226, 0.8007], ["O", 0.8989, 0.9552, 0.894], ["O", 0.1215, 0.6884, 0.8439], ["Hf", 0.5546, 0.4375, 0.9319], ["Er", 0.8411, 0.8316, 0.9349], ["O", 0.5308, 0.9792, 0.7961], ["Hf", 0.7079, 0.736, 0.82], ["O", 0.3213, 0.7234, 0.8006], ["Er", 0.1635, 0.6362, 0.7674], ["Hf", 0.4954, 0.8341, 0.6638], ["Hf", 0.7016, 0.0557, 0.7165], ["Hf", 0.5425, 0.3607, 0.7283], ["O", 0.8193, 0.7633, 0.7338], ["O", 0.3335, 0.6617, 0.6374], ["O", 0.3056, 0.7899, 0.683], ["O", 0.0864, 0.1127, 0.857], ["Hf", 0.4994, 0.7904, 0.7777], ["O", 0.2036, 0.9655, 0.8484], ["O", 0.433, 0.8872, 0.8516], ["O", 0.9043, 0.2194, 0.7864], ["O", 0.0217, 0.4953, 0.9634], ["O", 0.1384, 0.3126, 0.9618], ["O", 0.7467, 0.4465, 0.7348], ["Hf", 0.465, 0.0882, 0.7689], ["Er", 0.8992, 0.6354, 0.7106], ["Hf", 0.2249, 0.1334, 0.8244], ["O", 0.1203, 0.4231, 0.7502], ["O", 0.0682, 0.0704, 0.7961], ["Hf", 0.6547, 0.0149, 0.9411], ["O", 0.1559, 0.7044, 0.9059], ["O", 0.3312, 0.0529, 0.801], ["Hf", 0.0093, 0.6388, 0.936], ["O", 0.4226, 0.1521, 0.732], ["O", 0.8442, 0.7225, 0.7933], ["O", 0.8063, 0.6639, 0.6329], ["O", 0.7719, 0.0709, 0.8495], ["O", 0.6354, 0.8749, 0.7428], ["Er", 0.3139, 0.9426, 0.931], ["O", 0.1604, 0.8148, 0.6315], ["Hf", 0.7371, 0.0905, 0.8085], ["O", 0.9275, 0.5028, 0.6784], ["O", 0.7068, 0.8953, 0.8], ["O", 0.0025, 0.0113, 0.9598], ["Hf", 0.9786, 0.3194, 0.9392]]}, "structure_after_r2scan": {"lattice_angstrom": [[9.567, 5.524, 0.0], [-9.567, 5.524, 0.0], [0.0, 0.0, 47.161]], "sites_fractional": [["Ga", 0.0032, 0.4984, 0.5934], ["Ga", 0.167, 0.8295, 0.5925], ["Ga", 0.9993, 0.9973, 0.5922], ["Ga", 0.1607, 0.3301, 0.5965], ["Ga", 0.3327, 0.6655, 0.5964], ["Ga", 0.3328, 0.1631, 0.5948], ["Ga", 0.4985, 0.498, 0.5944], ["Ga", 0.6631, 0.8317, 0.5955], ["Ga", 0.4981, 0.9952, 0.5957], ["Ga", 0.667, 0.3312, 0.5942], ["Ga", 0.8345, 0.6678, 0.594], ["Ga", 0.8336, 0.169, 0.5971], ["N", 0.17, 0.665, 0.5803], ["N", 0.3345, 0.9983, 0.5807], ["N", 0.1676, 0.1678, 0.5817], ["N", 0.331, 0.4975, 0.5826], ["N", 0.4975, 0.8299, 0.5815], ["N", 0.4987, 0.3318, 0.5814], ["N", 0.6645, 0.6655, 0.5814], ["N", 0.8308, 0.9999, 0.5821], ["N", 0.665, 0.1635, 0.582], ["N", 0.8344, 0.4992, 0.5815], ["N", 0.0, 0.83, 0.5797], ["N", 0.9988, 0.33, 0.5807], ["Ga", 0.1678, 0.6664, 0.5395], ["Ga", 0.3342, 0.0001, 0.5398], ["Ga", 0.1675, 0.1679, 0.5401], ["Ga", 0.3325, 0.4998, 0.5406], ["Ga", 0.4993, 0.8328, 0.5403], ["Ga", 0.4997, 0.3331, 0.54], ["Ga", 0.6663, 0.6669, 0.54], ["Ga", 0.8323, 0.0005, 0.5404], ["Ga", 0.6667, 0.1658, 0.5405], ["Ga", 0.8337, 0.5, 0.54], ["Ga", 0.9999, 0.8325, 0.5391], ["Ga", 0.9998, 0.3322, 0.5399], ["N", 0.0, 0.5, 0.5263], ["N", 0.1667, 0.8333, 0.5263], ["N", 0.0, 0.0, 0.5263], ["N", 0.1667, 0.3333, 0.5263], ["N", 0.3333, 0.6667, 0.5263], ["N", 0.3333, 0.1667, 0.5263], ["N", 0.5, 0.5, 0.5263], ["N", 0.6667, 0.8333, 0.5263], ["N", 0.5, 0.0, 0.5263], ["N", 0.6667, 0.3333, 0.5263], ["N", 0.8333, 0.6667, 0.5263], ["N", 0.8333, 0.1667, 0.5263], ["Ga", 0.0, 0.5, 0.4848], ["Ga", 0.1667, 0.8333, 0.4848], ["Ga", 0.0, 0.0, 0.4848], ["Ga", 0.1667, 0.3333, 0.4848], ["Ga", 0.3333, 0.6667, 0.4848], ["Ga", 0.3333, 0.1667, 0.4848], ["Ga", 0.5, 0.5, 0.4848], ["Ga", 0.6667, 0.8333, 0.4848], ["Ga", 0.5, 0.0, 0.4848], ["Ga", 0.6667, 0.3333, 0.4848], ["Ga", 0.8333, 0.6667, 0.4848], ["Ga", 0.8333, 0.1667, 0.4848], ["N", 0.1667, 0.6667, 0.4712], ["N", 0.3333, 1.0, 0.4712], ["N", 0.1667, 0.1667, 0.4712], ["N", 0.3333, 0.5, 0.4712], ["N", 0.5, 0.8333, 0.4712], ["N", 0.5, 0.3333, 0.4712], ["N", 0.6667, 0.6667, 0.4712], ["N", 0.8333, 1.0, 0.4712], ["N", 0.6667, 0.1667, 0.4712], ["N", 0.8333, 0.5, 0.4712], ["N", 0.0, 0.8333, 0.4712], ["N", 1.0, 0.3333, 0.4712], ["Ga", 0.1667, 0.6667, 0.4297], ["Ga", 0.3333, 1.0, 0.4297], ["Ga", 0.1667, 0.1667, 0.4297], ["Ga", 0.3333, 0.5, 0.4297], ["Ga", 0.5, 0.8333, 0.4297], ["Ga", 0.5, 0.3333, 0.4297], ["Ga", 0.6667, 0.6667, 0.4297], ["Ga", 0.8333, 1.0, 0.4297], ["Ga", 0.6667, 0.1667, 0.4297], ["Ga", 0.8333, 0.5, 0.4297], ["Ga", 0.0, 0.8333, 0.4297], ["Ga", 1.0, 0.3333, 0.4297], ["N", 0.0, 0.5, 0.4161], ["N", 0.1667, 0.8333, 0.4161], ["N", 0.0, 0.0, 0.4161], ["N", 0.1667, 0.3333, 0.4161], ["N", 0.3333, 0.6667, 0.4161], ["N", 0.3333, 0.1667, 0.4161], ["N", 0.5, 0.5, 0.4161], ["N", 0.6667, 0.8333, 0.4161], ["N", 0.5, 0.0, 0.4161], ["N", 0.6667, 0.3333, 0.4161], ["N", 0.8333, 0.6667, 0.4161], ["N", 0.8333, 0.1667, 0.4161], ["Ga", 0.0, 0.5, 0.3747], ["Ga", 0.1667, 0.8333, 0.3747], ["Ga", 0.0, 0.0, 0.3747], ["Ga", 0.1667, 0.3333, 0.3747], ["Ga", 0.3333, 0.6667, 0.3747], ["Ga", 0.3333, 0.1667, 0.3747], ["Ga", 0.5, 0.5, 0.3747], ["Ga", 0.6667, 0.8333, 0.3747], ["Ga", 0.5, 0.0, 0.3747], ["Ga", 0.6667, 0.3333, 0.3747], ["Ga", 0.8333, 0.6667, 0.3747], ["Ga", 0.8333, 0.1667, 0.3747], ["N", 0.1667, 0.6667, 0.3611], ["N", 0.3333, 1.0, 0.3611], ["N", 0.1667, 0.1667, 0.3611], ["N", 0.3333, 0.5, 0.3611], ["N", 0.5, 0.8333, 0.3611], ["N", 0.5, 0.3333, 0.3611], ["N", 0.6667, 0.6667, 0.3611], ["N", 0.8333, 1.0, 0.3611], ["N", 0.6667, 0.1667, 0.3611], ["N", 0.8333, 0.5, 0.3611], ["N", 0.0, 0.8333, 0.3611], ["N", 1.0, 0.3333, 0.3611], ["H", 0.3333, 1.0, 0.3395], ["H", 0.1667, 0.1667, 0.3395], ["H", 0.3333, 0.5, 0.3395], ["H", 0.5, 0.8333, 0.3395], ["H", 0.6667, 0.6667, 0.3395], ["H", 0.6667, 0.1667, 0.3395], ["H", 0.8333, 0.5, 0.3395], ["H", 0.0, 0.8333, 0.3395], ["H", 1.0, 0.3333, 0.3395], ["Ga", 0.0008, 0.4992, 0.0018], ["Ga", 0.1671, 0.8345, 0.9995], ["Ga", 0.0042, 0.0056, 0.9985], ["Ga", 0.1647, 0.3329, 0.0003], ["Ga", 0.333, 0.6672, 0.0068], ["Ga", 0.3326, 0.1637, 0.9994], ["Ga", 0.501, 0.5018, 0.9994], ["Ga", 0.6707, 0.8366, 0.9989], ["Ga", 0.4989, 0.0056, 0.0018], ["Ga", 0.6631, 0.3387, 0.9957], ["Ga", 0.8398, 0.6689, 0.9986], ["Ga", 0.8324, 0.1705, 0.0028], ["N", 0.1668, 0.6682, 0.0147], ["N", 0.3311, 0.9977, 0.0145], ["N", 0.1687, 0.1692, 0.0138], ["N", 0.3323, 0.5001, 0.0139], ["N", 0.5028, 0.8356, 0.013], ["N", 0.4979, 0.3332, 0.013], ["N", 0.672, 0.6712, 0.0124], ["N", 0.8348, 0.0027, 0.0135], ["N", 0.6654, 0.1735, 0.0136], ["N", 0.8327, 0.4999, 0.0127], ["N", 0.0031, 0.8377, 0.0131], ["N", 0.0005, 0.3341, 0.015], ["Ga", 0.1652, 0.6673, 0.0561], ["Ga", 0.3323, 0.9999, 0.0553], ["Ga", 0.1669, 0.1663, 0.0547], ["Ga", 0.3332, 0.4979, 0.0556], ["Ga", 0.5025, 0.8353, 0.0556], ["Ga", 0.5, 0.3326, 0.0542], ["Ga", 0.6681, 0.6675, 0.0542], ["Ga", 0.8344, 0.0002, 0.0548], ["Ga", 0.6666, 0.1693, 0.0549], ["Ga", 0.8316, 0.4993, 0.0543], ["Ga", 0.0002, 0.8341, 0.0544], ["Ga", 0.0005, 0.3334, 0.0558], ["N", 0.0, 0.5, 0.0686], ["N", 0.1667, 0.8333, 0.0686], ["N", 0.0, 0.0, 0.0686], ["N", 0.1667, 0.3333, 0.0686], ["N", 0.3333, 0.6667, 0.0686], ["N", 0.3333, 0.1667, 0.0686], ["N", 0.5, 0.5, 0.0686], ["N", 0.6667, 0.8333, 0.0686], ["N", 0.5, 0.0, 0.0686], ["N", 0.6667, 0.3333, 0.0686], ["N", 0.8333, 0.6667, 0.0686], ["N", 0.8333, 0.1667, 0.0686], ["Ga", 0.0, 0.5, 0.1101], ["Ga", 0.1667, 0.8333, 0.1101], ["Ga", 0.0, 0.0, 0.1101], ["Ga", 0.1667, 0.3333, 0.1101], ["Ga", 0.3333, 0.6667, 0.1101], ["Ga", 0.3333, 0.1667, 0.1101], ["Ga", 0.5, 0.5, 0.1101], ["Ga", 0.6667, 0.8333, 0.1101], ["Ga", 0.5, 0.0, 0.1101], ["Ga", 0.6667, 0.3333, 0.1101], ["Ga", 0.8333, 0.6667, 0.1101], ["Ga", 0.8333, 0.1667, 0.1101], ["N", 0.1667, 0.6667, 0.1237], ["N", 0.3333, 1.0, 0.1237], ["N", 0.1667, 0.1667, 0.1237], ["N", 0.3333, 0.5, 0.1237], ["N", 0.5, 0.8333, 0.1237], ["N", 0.5, 0.3333, 0.1237], ["N", 0.6667, 0.6667, 0.1237], ["N", 0.8333, 1.0, 0.1237], ["N", 0.6667, 0.1667, 0.1237], ["N", 0.8333, 0.5, 0.1237], ["N", 0.0, 0.8333, 0.1237], ["N", 1.0, 0.3333, 0.1237], ["Ga", 0.1667, 0.6667, 0.1652], ["Ga", 0.3333, 1.0, 0.1652], ["Ga", 0.1667, 0.1667, 0.1652], ["Ga", 0.3333, 0.5, 0.1652], ["Ga", 0.5, 0.8333, 0.1652], ["Ga", 0.5, 0.3333, 0.1652], ["Ga", 0.6667, 0.6667, 0.1652], ["Ga", 0.8333, 1.0, 0.1652], ["Ga", 0.6667, 0.1667, 0.1652], ["Ga", 0.8333, 0.5, 0.1652], ["Ga", 0.0, 0.8333, 0.1652], ["Ga", 1.0, 0.3333, 0.1652], ["N", 0.0, 0.5, 0.1788], ["N", 0.1667, 0.8333, 0.1788], ["N", 0.0, 0.0, 0.1788], ["N", 0.1667, 0.3333, 0.1788], ["N", 0.3333, 0.6667, 0.1788], ["N", 0.3333, 0.1667, 0.1788], ["N", 0.5, 0.5, 0.1788], ["N", 0.6667, 0.8333, 0.1788], ["N", 0.5, 0.0, 0.1788], ["N", 0.6667, 0.3333, 0.1788], ["N", 0.8333, 0.6667, 0.1788], ["N", 0.8333, 0.1667, 0.1788], ["Ga", 0.0, 0.5, 0.2203], ["Ga", 0.1667, 0.8333, 0.2203], ["Ga", 0.0, 0.0, 0.2203], ["Ga", 0.1667, 0.3333, 0.2203], ["Ga", 0.3333, 0.6667, 0.2203], ["Ga", 0.3333, 0.1667, 0.2203], ["Ga", 0.5, 0.5, 0.2203], ["Ga", 0.6667, 0.8333, 0.2203], ["Ga", 0.5, 0.0, 0.2203], ["Ga", 0.6667, 0.3333, 0.2203], ["Ga", 0.8333, 0.6667, 0.2203], ["Ga", 0.8333, 0.1667, 0.2203], ["N", 0.1667, 0.6667, 0.2339], ["N", 0.3333, 1.0, 0.2339], ["N", 0.1667, 0.1667, 0.2339], ["N", 0.3333, 0.5, 0.2339], ["N", 0.5, 0.8333, 0.2339], ["N", 0.5, 0.3333, 0.2339], ["N", 0.6667, 0.6667, 0.2339], ["N", 0.8333, 1.0, 0.2339], ["N", 0.6667, 0.1667, 0.2339], ["N", 0.8333, 0.5, 0.2339], ["N", 0.0, 0.8333, 0.2339], ["N", 1.0, 0.3333, 0.2339], ["H", 0.3333, 1.0, 0.2555], ["H", 0.1667, 0.1667, 0.2555], ["H", 0.3333, 0.5, 0.2555], ["H", 0.5, 0.8333, 0.2555], ["H", 0.6667, 0.6667, 0.2555], ["H", 0.6667, 0.1667, 0.2555], ["H", 0.8333, 0.5, 0.2555], ["H", 0.0, 0.8333, 0.2555], ["H", 1.0, 0.3333, 0.2555], ["O", 0.5599, 0.3387, 0.7741], ["O", 0.3027, 0.1186, 0.9618], ["O", 0.0537, 0.0364, 0.683], ["O", 0.4981, 0.9822, 0.6349], ["Hf", 0.0403, 0.5444, 0.874], ["O", 0.5176, 0.5321, 0.7321], ["Hf", 0.1938, 0.1425, 0.7144], ["Hf", 0.1582, 0.9795, 0.6546], ["O", 0.4954, 0.4908, 0.6356], ["O", 0.6711, 0.6502, 0.9171], ["O", 0.3689, 0.3147, 0.9196], ["O", 0.0399, 0.508, 0.6312], ["O", 0.1811, 0.0144, 0.9111], ["O", 0.9498, 0.4591, 0.9129], ["Hf", 0.256, 0.8798, 0.7137], ["O", 0.301, 0.3474, 0.691], ["Hf", 0.3239, 0.4794, 0.6589], ["Hf", 0.6478, 0.7314, 0.7174], ["O", 0.3748, 0.9069, 0.7477], ["O", 0.7038, 0.2646, 0.8152], ["O", 0.8494, 0.2044, 0.6351], ["O", 0.2652, 0.3134, 0.7438], ["O", 0.0324, 0.3687, 0.8647], ["Hf", 0.9576, 0.6643, 0.8175], ["Hf", 0.1912, 0.1767, 0.9357], ["O", 0.4445, 0.294, 0.8333], ["O", 0.1705, 0.4931, 0.6831], ["Hf", 0.0536, 0.9269, 0.8767], ["Er", 0.5048, 0.1546, 0.6613], ["Hf", 0.9587, 0.1659, 0.8766], ["O", 0.3743, 0.6595, 0.748], ["O", 0.1735, 0.8014, 0.9611], ["O", 0.6986, 0.8976, 0.6887], ["Hf", 0.6656, 0.5023, 0.6542], ["O", 0.6669, 0.5292, 0.8262], ["O", 0.8785, 0.6854, 0.9601], ["Hf", 0.2933, 0.4883, 0.7237], ["O", 0.9371, 0.7382, 0.9035], ["O", 0.6535, 0.833, 0.6348], ["Er", 0.7925, 0.3574, 0.7716], ["Hf", 0.6025, 0.0222, 0.8749], ["O", 0.8204, 0.1863, 0.9633], ["O", 0.0216, 0.1022, 0.7414], ["O", 0.1587, 0.3423, 0.636], ["O", 0.1192, 0.8023, 0.7938], ["O", 0.9046, 0.7814, 0.8481], ["O", 0.3048, 0.0539, 0.6864], ["O", 0.9639, 0.526, 0.7915], ["Er", 0.9916, 0.9049, 0.7648], ["O", 0.5039, 0.9397, 0.9117], ["O", 0.5005, 0.0123, 0.9629], ["O", 0.8716, 0.2185, 0.6965], ["O", 0.0036, 0.9734, 0.6303], ["Hf", 0.6409, 0.3463, 0.849], ["O", 0.6889, 0.8751, 0.9592], ["Er", 0.8329, 0.8618, 0.6593], ["O", 0.7881, 0.1299, 0.908], ["Hf", 0.9689, 0.3441, 0.6633], ["Hf", 0.1326, 0.6626, 0.6605], ["O", 0.4607, 0.6473, 0.6874], ["O", 0.734, 0.6594, 0.6848], ["O", 0.1542, 0.963, 0.7346], ["Hf", 0.7464, 0.6417, 0.8791], ["O", 0.6564, 0.1701, 0.7445], ["O", 0.2753, 0.3298, 0.8009], ["O", 0.4956, 0.5189, 0.9621], ["Hf", 0.2934, 0.8743, 0.8234], ["O", 0.6486, 0.7269, 0.8597], ["O", 0.3286, 0.134, 0.6335], ["O", 0.0747, 0.7962, 0.681], ["O", 0.6533, 0.3374, 0.6333], ["O", 0.6467, 0.3637, 0.9577], ["O", 0.5852, 0.3569, 0.6862], ["O", 0.8625, 0.514, 0.8557], ["O", 0.105, 0.6955, 0.7299], ["O", 0.0698, 0.2453, 0.9126], ["O", 0.6282, 0.4385, 0.8865], ["O", 0.5567, 0.0253, 0.6894], ["O", 0.536, 0.6363, 0.7953], ["Hf", 0.0968, 0.2504, 0.7711], ["O", 0.5872, 0.1842, 0.8736], ["Hf", 0.4868, 0.4311, 0.8002], ["O", 0.9093, 0.9655, 0.8951], ["O", 0.1312, 0.6978, 0.8437], ["Hf", 0.5607, 0.4449, 0.9316], ["Er", 0.848, 0.8382, 0.9348], ["O", 0.5534, 0.0032, 0.7898], ["Hf", 0.7143, 0.7444, 0.8203], ["O", 0.3333, 0.7435, 0.7994], ["Er", 0.1668, 0.6407, 0.7682], ["Hf", 0.5077, 0.8416, 0.6633], ["Hf", 0.7099, 0.0656, 0.7155], ["Hf", 0.5597, 0.3779, 0.728], ["O", 0.8308, 0.7717, 0.7333], ["O", 0.3419, 0.6653, 0.6368], ["O", 0.3152, 0.7916, 0.682], ["O", 0.093, 0.1202, 0.8565], ["Hf", 0.5098, 0.8014, 0.7772], ["O", 0.2127, 0.976, 0.8485], ["O", 0.4638, 0.9209, 0.8465], ["O", 0.8962, 0.2182, 0.7839], ["O", 0.0232, 0.4981, 0.9632], ["O", 0.137, 0.3139, 0.962], ["O", 0.7633, 0.4643, 0.7357], ["Hf", 0.4614, 0.0948, 0.7653], ["Er", 0.9068, 0.6403, 0.7103], ["Hf", 0.233, 0.1426, 0.8238], ["O", 0.123, 0.4332, 0.7512], ["O", 0.0743, 0.0775, 0.796], ["Hf", 0.6588, 0.02, 0.9412], ["O", 0.1648, 0.7168, 0.9062], ["O", 0.3374, 0.0594, 0.7998], ["Hf", 0.0165, 0.6465, 0.9358], ["O", 0.4051, 0.1792, 0.7325], ["O", 0.854, 0.737, 0.7937], ["O", 0.8142, 0.6685, 0.6329], ["O", 0.7822, 0.0821, 0.8506], ["O", 0.6444, 0.8856, 0.7421], ["Er", 0.3189, 0.9489, 0.9316], ["O", 0.1643, 0.8179, 0.6315], ["Hf", 0.7405, 0.0993, 0.8094], ["O", 0.9341, 0.509, 0.6775], ["O", 0.7093, 0.9032, 0.8014], ["O", 0.0072, 0.0141, 0.9597], ["Hf", 0.9784, 0.3217, 0.9385]]}, "definitions": "The barrier for holes is the channel's valence edge less the insulator's, and that for electrons is the insulator's conduction edge less the channel's. By our own rule, the glass's valence edge passes over one filled level for every 20 anions, which in oxides usually puts it 0.2 to 0.7 eV under the highest, and with nitrogen can put it further. Its conduction edge passes over up to as many empty levels that are spread over fewer than ten atoms.", "run_times": ["r²SCAN and HSE06 on the channel's crystal in our DFT code (4 atoms): 11 s on 16 vCPUs (Intel Xeon).", "melt, quench and vibrations of the glass with PET-MAD, 6 runs (87 atoms): 873 to 2,507 s each on 4 vCPUs (AMD EPYC, Intel Xeon).", "r²SCAN relaxation of the glass in our DFT code, 6 runs (87 atoms): 126 to 917 s each on 16 vCPUs (AMD EPYC, Intel Xeon).", "levels of the glass in our DFT code, once with HSE06 and twice with dielectric-dependent PBE0, 6 runs (87 atoms): 383 to 683 s each on 16 vCPUs (Intel Xeon).", "melt and quench of the insulator on the channel with PET-MAD, 10 runs (293 atoms): 620 to 1,708 s each on 16 vCPUs (AMD EPYC, Intel Xeon).", "r²SCAN relaxation of the stack in our DFT code, 10 runs (383 atoms): 606 to 1,293 s each on 16 vCPUs (Intel Xeon)."]}